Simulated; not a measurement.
{"formula": "FrRb3H4", "space_group": "I4/mmm", "property": "spin–orbit splittings at the band edges", "method": {"name": "r²SCAN with spin–orbit coupling", "program": "dft", "known_error": "In our tests on 11 semiconductors with no atom heavier than tellurium, r²SCAN's split-off energies were typically 5% under the measured ones (in Carrier and Wei, arXiv:cond-mat/0403409), while its gaps are usually too narrow, and its spin splittings have had only one test against measurement (Sakano et al., arXiv:1205.3005)."}, "notes": ["The bands, and so the gap, were made self-consistent with spin–orbit coupling, with no atom moved.", "The crystal has an inversion, which with time reversal keeps every level twofold, so no band's spins are split.", "Coordinates of k are in the reciprocal axes of the conventional cell.", "The remaining notes are on the crystal's structure and ground state.", "Nearly all the compounds of Fr from which the hull is built are copies of like elements' compounds, so a missing competing phase is likelier than usual.", "The gap in r²SCAN+rVV10 is typically 20 to 30% too narrow, by our tests."], "values": {"r²SCAN_gap_without_the_coupling_eV": 2.67, "r²SCAN_gap_with_the_coupling_eV": 2.61, "valence_top_at": "zone-boundary point k = (0.5, 0.5, 0)", "conduction_bottom_at": "zone-boundary point k = (0.5, 0.5, 0)", "valence_spin_splitting_meV": 0, "valence_spin_splitting_coefficient_α_eV_Å": 0, "conduction_spin_splitting_meV": 0, "conduction_spin_splitting_coefficient_α_eV_Å": 0}, "structure": {"cell": {"a": 6.103, "c": 12.134}, "sites": [["Fr", "2a", 0, 0, 0], ["Rb", "2b", 0, 0, 0.5], ["Rb", "4d", 0, 0.5, 0.25], ["H", "4c", 0, 0.5, 0], ["H", "4e", 0, 0, 0.2624]], "relaxed_in": "r²SCAN+rVV10", "starting_structure": "a guess, made by putting other elements into another crystal's structure, with its cell estimated from like compounds, by learned potentials and a fit to DFT's volumes"}, "ground_state": {"method": "r²SCAN+rVV10", "program": "dft", "energy_above_hull_meV_per_atom": 15, "magnetic_order": "none"}, "notes_on_the_results": {"notes": ["Without the coupling, the valence edge at the zone-boundary point k = (0.5, 0.5, 0) has three levels within 314 meV. With it, the second pair of levels there lies 291 meV lower than the first, and the third 502 meV lower. The closest fit to one threefold level has a split-off energy of 279 meV. That doesn't count as a value, since levels so far apart may be unrelated, and fit by chance.", "Without the coupling, the conduction edge isn't a threefold level that lies clear of the other bands, so it gets no split-off energy."]}, "run_times": {"this_property": ["r²SCAN single point, 2 runs (8 atoms): 3 s (75 k-points) and 5 s (200 k-points) on 4 vCPUs (AMD EPYC).", "r²SCAN single point with band energies, 3 runs (8 atoms, 75 k-points): from 4 s (bands at 10 k-points) to 8 s (bands at 51 k-points) on 4 vCPUs (AMD EPYC), summing to 18 s.", "r²SCAN+SOC single point with band energies (8 atoms, 75 k-points, with a search for the band edges over many further k-points): 30 s on 16 vCPUs (Intel Xeon).", "Together these used 9.7 vCPU-minutes."]}}